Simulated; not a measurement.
{"formula": "Sc4MgCu3", "space_group": "Pmmm", "property": "Bader charges", "method": {"name": "r²SCAN, with Bader's analysis of the density", "program": "our DFT code", "known_error": "In our tests on over 100 crystals, our DFT code's and VASP's mean charges of an element differed by 0.01 e in the median, and by about 0.3 e at most, in perchlorates, where our DFT code's match a calculation with all the electrons."}, "notes": ["Sites are numbered by element in the order of the structure's list, and are given only where an element's atoms differ by 0.05 e or more.", "A Bader charge is not an oxidation state: in a salt it's usually smaller, and in an alloy it also counts how the atoms share the space.", "Our own script averages the atoms' charges, and gives any maximum of the density on a bond between two like atoms of a non-metal or metalloid to those atoms.", "Electrons between the atoms, as in an electride, count as an atom's unless the density has a maximum there."], "values": {"mean_charges_e": {"Sc": 1.37, "Mg": 1.03, "Cu": -1.93}, "charges_of_unlike_sites_e": {"Sc1": 1.22, "Sc2": 1.48, "Sc3": 1.4, "Cu1": -1.63, "Cu2": -2.09}, "mean_basin_volumes_Å3": {"Sc": 12.9, "Mg": 9.4, "Cu": 26.7}, "electrons_outside_the_atoms_per_formula_unit": 0.72}, "structure": {"cell": {"a": 3.337, "b": 4.708, "c": 9.314}, "sites": [["Sc", "1a", 0, 0, 0], ["Sc", "1c", 0, 0, 0.5], ["Sc", "2r", 0, 0.5, 0.2683], ["Mg", "1f", 0.5, 0.5, 0], ["Cu", "1h", 0.5, 0.5, 0.5], ["Cu", "2s", 0.5, 0, 0.2413]], "relaxed_in": "r²SCAN", "starting_structure": "a calculated one from the Alexandria database"}, "ground_state": {"method": "r²SCAN", "program": "our DFT code", "energy_above_hull_meV_per_atom": 55, "magnetic_order": "none"}, "notes_on_the_results": {"notes": ["The density has maxima away from the nuclei, whose 0.72 electrons per formula unit belong to no atom.", "The basins leave out 4% of the cell, where the density is under 0.001 electrons per bohr³ or belongs to no atom."]}, "run_times": {"this_property": ["Our DFT code, r²SCAN single point with Bader charges (8 atoms, 616 k-points): 34 s on 4 vCPUs (AMD EPYC)."]}}